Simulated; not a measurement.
{"material": "amorphous SiO₂/largely crystalline HfO₂ with an oxide layer of 50% Mg and 50% V, at 3.6×10¹⁴ cations/cm²", "family": "thinner and thicker dipole layers between amorphous silica and largely crystalline hafnia", "design": {"dopant": "V", "codopant": "Mg", "share": 50, "cations": 4}, "added_cations_1e14_per_cm2": {"Mg": 1.81, "V": 1.81}, "method": "Learned potentials made this structure. NEP89 quenched the two films, and PET-MAD relaxed them, and then, with every mass set to 25 u, melted the middle of the stack at 5000 K, held it at 3200 K for 4.5 ps, cooled it to 1400 K in 9 ps and then to 100 K, and relaxed it. r²SCAN at 500 eV (PAW, Γ point, dipole correction) then relaxed it for up to 12 steps, towards 0.12 eV/Å. Atoms tagged 0 stayed where the potentials put them, and those tagged 2 moved as one body. The undoped stacks' and crystalline oxides' values were calculated beforehand in the DFT code, with the same PAW files. A threshold shift is the vacuum step of a blank, which is the same stack with a layer of HfO₂, less this stack's. The blank's layer has as many cations as this one. What HSE06 adds to the blank is taken from a blank with eight. No cell was tested for whether bonds still join the silica to the hafnia.", "check_against_measurements": "At this dose the method failed its check. With La, Al and Y, mean shifts from the blank were 0.165 V off, where predicting no shift gives 0.166, though the three came out in the measured order. From the stack with no layer, which wasn't the check's zero, they were 0.05 V off. The measured values were interpolated or scaled from other doses, and the other elements and quantities are unchecked at this one. Measured with Mg alone, in other stacks: −0.2 V (Ritzenthaler et al., ICICDT 2015) and −0.5 V (Sato et al., VLSI Symposium 2008), both at unknown doses. No measured shift was compared for V.", "limits": "There is no silicon channel, gate metal or fixed charge, and the layer was put at the interface by hand. The potentials have no explicit long-range electrostatics. PET-MAD's energies favour large dipoles more than r²SCAN's do, so it probably exaggerates differences between layers. The slab's free faces can set its gap. The melt's height is fixed by an assumed volume for each oxide, which the added thickness mostly repeats.", "note": "This is one small glass. Its step scatters from glass to glass by 0.6 to 1.2 V, depending on the layer, so only the mean of many is a prediction. A state's shares are as the DFT code divides it among the atoms, and another division would give other shares.", "zero_of_the_shifts": "The blank only adds HfO₂ to HfO₂, which should shift nothing, yet its vacuum step lies 0.21 ± 0.05 V from that of the stack with no layer, for an unknown cause. So the zero of these shifts is unsure by about that much, and those from the blank were mostly more negative than the measured ones. This layer's mean shift is negative from the blank and positive from the stack with no layer, so the calculation doesn't show which way it moves a threshold.", "threshold_shift_of_all_cells_V": {"mean": -0.188, "standard_error": 0.069, "cells": 125, "mean_from_the_stack_with_no_layer": 0.022}, "r2SCAN": {"vacuum_step_hafnia_less_silica_eV": -1.39, "slab_gap_eV": 1.983, "highest_filled_state_shares": {"O": 0.95, "Si": 0.03, "Hf": 0.01, "Mg": 0.01, "V": 0.0}, "lowest_empty_state_shares": {"O": 0.26, "Si": 0.0, "Hf": 0.02, "Mg": 0.0, "V": 0.72}, "threshold_shift_V": 0.403, "largest_force_left_eV_per_angstrom": 0.074, "dopants": {"Mg": {"effective_coordination_number": 3.8, "oxygen_bond_angstrom": 1.993, "share_of_its_oxygens_on_Si": 0.12, "share_of_its_oxygens_on_Hf": 0.88}, "V": {"effective_coordination_number": 4.17, "oxygen_bond_angstrom": 1.739, "share_of_its_oxygens_on_Si": 0.12, "share_of_its_oxygens_on_Hf": 0.75}}, "Si_O_Si_bridges": 46, "oxygens_on_one_Si": 4, "O_O_bonds": 0}, "structure_from_the_learned_potentials": {"cell_angstrom": [10.5, 10.5, 28.0], "elements": "O O Si O O O O O O Si Si O Si Si Si O O O Si O O O Si O O O Si Si O O Si O O O Si O Si O O Si O O O O O Si O Si O Si Si O O Si Si Si O O O O O Si O O O O Si Si O O O O Hf Hf O Hf O O Hf O Hf O O Hf Hf O Hf O Hf O O O O O O Hf O O O O O Hf O Hf O O Hf Hf O O Hf O O O O O O O O O Hf O O O O Hf O O Hf Hf Hf O O Hf O Hf Hf O O O O O Hf O O Mg O V O V O O O O Mg", "tags": "10000100011111010100010000011110100100011101110110011100100100010010101011121212111122212122221111112211112121212221212212112212111122222222112211111111111", "positions_angstrom": [[4.526, 1.103, 10.101], [2.27, 1.735, 8.451], [4.449, 5.534, 6.253], [8.019, 7.15, 5.261], [8.524, 3.012, 6.485], [0.486, 4.477, 10.528], [5.318, 6.712, 5.513], [0.569, 9.319, 8.701], [6.514, 10.289, 7.751], [3.012, 0.799, 9.588], [0.354, 8.165, 11.96], [5.684, 8.552, 9.614], [10.001, 2.465, 13.82], [0.56, 0.772, 11.448], [6.81, 8.898, 8.569], [9.819, 1.978, 15.352], [5.598, 1.404, 5.888], [8.32, 9.054, 9.204], [6.651, 0.181, 6.153], [6.735, 7.722, 7.459], [9.37, 0.597, 7.904], [4.161, 1.197, 12.64], [8.494, 4.187, 7.598], [1.124, 5.967, 8.376], [9.398, 8.479, 6.952], [2.342, 7.92, 7.23], [1.857, 1.486, 6.863], [9.845, 3.358, 10.191], [5.927, 9.895, 11.748], [1.832, 7.399, 12.657], [7.49, 3.183, 12.125], [7.057, 4.287, 8.298], [4.152, 5.736, 12.393], [2.818, 5.676, 6.159], [5.484, 4.293, 8.643], [3.033, 8.299, 18.788], [4.62, 2.615, 6.386], [8.17, 0.663, 5.716], [8.886, 5.684, 7.182], [5.513, 8.415, 11.195], [10.216, 8.273, 13.416], [5.332, 4.671, 10.227], [1.88, 10.378, 6.631], [3.942, 8.224, 11.539], [10.233, 1.808, 10.488], [0.998, 5.92, 9.995], [4.791, 5.529, 7.849], [3.13, 6.85, 11.798], [6.236, 6.982, 11.571], [1.972, 9.331, 7.865], [1.638, 6.504, 6.91], [8.448, 3.699, 10.928], [0.232, 1.265, 12.942], [5.604, 5.449, 11.654], [9.27, 1.555, 6.581], [6.573, 7.714, 5.839], [0.101, 7.102, 10.739], [0.367, 1.914, 6.304], [4.869, 4.063, 5.654], [6.512, 1.975, 11.628], [4.868, 2.918, 7.987], [9.285, 6.987, 6.299], [3.149, 9.836, 8.857], [6.544, 4.464, 12.523], [9.59, 3.572, 8.626], [6.321, 9.27, 5.366], [5.313, 0.911, 11.517], [9.541, 9.507, 8.208], [2.094, 0.869, 10.92], [3.066, 2.214, 6.066], [2.522, 6.199, 10.465], [0.346, 6.641, 5.908], [4.997, 4.009, 18.521], [10.08, 6.86, 17.306], [10.185, 0.352, 19.076], [3.147, 0.636, 21.202], [6.731, 8.286, 18.844], [8.397, 9.728, 20.723], [4.932, 9.4, 18.692], [6.645, 7.323, 22.736], [10.207, 1.494, 17.201], [1.524, 5.474, 17.094], [0.146, 6.43, 15.318], [8.392, 4.312, 18.678], [10.146, 5.884, 21.213], [3.143, 4.509, 22.687], [8.4, 3.219, 22.31], [0.288, 9.658, 11.327], [4.898, 8.47, 22.307], [4.9, 7.809, 17.365], [1.398, 7.0, 20.921], [4.895, 1.754, 20.916], [4.897, 7.002, 20.918], [3.144, 9.76, 22.67], [8.427, 8.045, 17.039], [8.4, 9.539, 18.579], [10.0, 3.091, 18.462], [3.285, 1.388, 15.245], [1.463, 2.91, 16.897], [10.16, 8.336, 18.793], [10.145, 7.322, 22.736], [3.147, 5.883, 21.213], [3.244, 0.348, 18.96], [1.404, 4.172, 18.623], [2.046, 9.847, 14.001], [10.201, 5.622, 19.029], [6.646, 5.886, 21.21], [3.059, 1.652, 17.332], [10.15, 2.069, 22.73], [6.529, 0.278, 19.088], [8.397, 8.473, 22.308], [4.889, 2.422, 17.184], [8.402, 4.478, 20.73], [1.401, 1.753, 20.911], [1.392, 9.725, 20.723], [6.896, 3.084, 18.449], [6.649, 9.765, 22.679], [3.354, 7.62, 15.37], [4.902, 9.726, 20.724], [10.151, 4.512, 22.687], [1.345, 9.456, 18.591], [3.147, 2.066, 22.736], [1.364, 0.31, 17.084], [1.261, 8.137, 16.836], [4.892, 4.476, 20.731], [4.896, 3.219, 22.311], [5.07, 10.127, 16.759], [6.647, 4.512, 22.681], [3.152, 6.728, 17.475], [6.762, 6.85, 17.385], [1.245, 7.964, 14.732], [3.071, 5.588, 19.123], [8.395, 7.002, 20.919], [10.149, 0.634, 21.203], [6.647, 2.072, 22.732], [1.397, 8.469, 22.308], [6.647, 0.637, 21.204], [3.149, 7.32, 22.739], [10.146, 9.763, 22.678], [8.398, 1.753, 20.916], [8.378, 0.532, 17.208], [3.115, 3.082, 18.836], [1.399, 3.218, 22.309], [1.397, 4.474, 20.728], [4.702, 9.694, 14.251], [0.854, 4.504, 15.445], [6.23, 7.698, 15.34], [4.885, 8.602, 15.623], [4.815, 5.396, 17.12], [3.41, 0.34, 13.984], [0.391, 3.775, 13.788], [8.391, 5.504, 17.061], [6.655, 5.595, 19.059], [8.444, 2.663, 13.298], [6.549, 1.379, 17.447]]}, "structure_after_r2SCAN": {"cell_angstrom": [10.5, 10.5, 28.0], "elements": "O O Si O O O O O O Si Si O Si Si Si O O O Si O O O Si O O O Si Si O O Si O O O Si O Si O O Si O O O O O Si O Si O Si Si O O Si Si Si O O O O O Si O O O O Si Si O O O O Hf Hf O Hf O O Hf O Hf O O Hf Hf O Hf O Hf O O O O O O Hf O O O O O Hf O Hf O O Hf Hf O O Hf O O O O O O O O O Hf O O O O Hf O O Hf Hf Hf O O Hf O Hf Hf O O O O O Hf O O Mg O V O V O O O O Mg", "tags": "10000100011111010100010000011110100100011101110110011100100100010010101011121212111122212122221111112211112121212221212212112212111122222222112211111111111", "positions_angstrom": [[4.523, 1.077, 10.148], [2.27, 1.735, 8.451], [4.449, 5.534, 6.253], [8.019, 7.15, 5.261], [8.524, 3.012, 6.485], [0.516, 4.398, 10.514], [5.318, 6.712, 5.513], [0.569, 9.319, 8.701], [6.514, 10.289, 7.751], [3.014, 0.792, 9.599], [0.42, 8.061, 12.012], [5.682, 8.524, 9.602], [9.97, 2.27, 13.885], [0.567, 0.68, 11.448], [6.81, 8.898, 8.569], [9.794, 1.696, 15.392], [5.598, 1.404, 5.888], [8.319, 9.057, 9.204], [6.651, 0.181, 6.153], [6.735, 7.722, 7.459], [9.37, 0.597, 7.904], [4.187, 1.024, 12.719], [8.494, 4.187, 7.598], [1.124, 5.967, 8.376], [9.398, 8.479, 6.952], [2.342, 7.92, 7.23], [1.857, 1.486, 6.863], [9.865, 3.284, 10.184], [5.947, 9.817, 11.748], [1.884, 7.287, 12.687], [7.508, 3.09, 12.158], [7.057, 4.287, 8.298], [4.195, 5.663, 12.417], [2.818, 5.676, 6.159], [5.484, 4.293, 8.643], [3.017, 7.969, 18.876], [4.62, 2.615, 6.386], [8.17, 0.663, 5.716], [8.886, 5.684, 7.182], [5.526, 8.347, 11.181], [10.258, 8.11, 13.464], [5.341, 4.625, 10.232], [1.88, 10.378, 6.631], [3.957, 8.136, 11.517], [10.26, 1.729, 10.471], [1.025, 5.85, 9.998], [4.791, 5.529, 7.849], [3.166, 6.757, 11.8], [6.258, 6.918, 11.547], [1.972, 9.331, 7.865], [1.638, 6.504, 6.91], [8.482, 3.583, 10.963], [0.183, 1.118, 12.942], [5.639, 5.383, 11.662], [9.27, 1.555, 6.581], [6.573, 7.714, 5.839], [0.142, 7.018, 10.776], [0.367, 1.914, 6.304], [4.869, 4.063, 5.654], [6.51, 1.898, 11.67], [4.868, 2.918, 7.987], [9.285, 6.987, 6.299], [3.149, 9.836, 8.857], [6.583, 4.396, 12.525], [9.59, 3.572, 8.626], [6.321, 9.27, 5.366], [5.314, 0.828, 11.555], [9.541, 9.507, 8.208], [2.099, 0.827, 10.933], [3.066, 2.214, 6.066], [2.552, 6.095, 10.476], [0.346, 6.641, 5.908], [4.997, 3.709, 18.618], [10.09, 6.571, 17.383], [10.193, 0.038, 19.147], [3.149, 0.284, 21.293], [6.739, 7.966, 18.921], [8.399, 9.375, 20.814], [4.928, 9.081, 18.783], [6.648, 6.97, 22.827], [10.208, 1.194, 17.244], [1.508, 5.208, 17.188], [0.198, 6.187, 15.364], [8.394, 4.015, 18.762], [10.148, 5.531, 21.304], [3.145, 4.157, 22.778], [8.402, 2.866, 22.4], [0.352, 9.552, 11.373], [4.9, 8.118, 22.398], [4.901, 7.508, 17.448], [1.4, 6.647, 21.012], [4.897, 1.402, 21.007], [4.899, 6.649, 21.009], [3.147, 9.407, 22.761], [8.439, 7.761, 17.112], [8.409, 9.224, 18.66], [9.991, 2.787, 18.504], [3.346, 1.139, 15.338], [1.476, 2.63, 16.967], [10.167, 8.011, 18.892], [10.147, 6.969, 22.827], [3.149, 5.53, 21.304], [3.241, 0.018, 19.052], [1.399, 3.868, 18.704], [2.073, 9.658, 14.063], [10.209, 5.304, 19.116], [6.648, 5.534, 21.301], [3.069, 1.354, 17.433], [10.153, 1.717, 22.82], [6.529, -0.049, 19.166], [8.399, 8.121, 22.399], [4.896, 2.125, 17.303], [8.404, 4.126, 20.821], [1.403, 1.401, 21.002], [1.394, 9.373, 20.814], [6.91, 2.781, 18.537], [6.651, 9.413, 22.77], [3.34, 7.383, 15.451], [4.904, 9.374, 20.815], [10.154, 4.159, 22.778], [1.344, 9.16, 18.671], [3.149, 1.714, 22.827], [1.37, 0.032, 17.163], [1.228, 7.909, 16.907], [4.894, 4.123, 20.821], [4.898, 2.866, 22.402], [5.007, 9.839, 16.848], [6.649, 4.16, 22.772], [3.169, 6.424, 17.564], [6.77, 6.557, 17.46], [1.247, 7.762, 14.812], [3.084, 5.261, 19.198], [8.397, 6.65, 21.01], [10.151, 0.282, 21.294], [6.649, 1.72, 22.823], [1.399, 8.117, 22.398], [6.649, 0.284, 21.295], [3.151, 6.967, 22.83], [10.148, 9.411, 22.769], [8.4, 1.401, 21.007], [8.389, 0.228, 17.294], [3.103, 2.765, 18.932], [1.402, 2.866, 22.4], [1.399, 4.122, 20.819], [4.707, 9.432, 14.317], [0.886, 4.256, 15.528], [6.23, 7.46, 15.438], [4.872, 8.354, 15.703], [4.819, 5.094, 17.21], [3.449, 0.126, 14.048], [0.387, 3.557, 13.887], [8.411, 5.216, 17.145], [6.657, 5.285, 19.139], [8.426, 2.552, 13.357], [6.567, 1.085, 17.544]]}, "run_times": ["melt and quench of 2 cells with the learned potential PET-MAD, 64 runs (155 atoms): 1,816 to 5,618 s each on 4 vCPUs (AMD EPYC, Intel Xeon).", "r²SCAN relaxation, 128 runs (155 atoms): 90 to 798 s each on 16 vCPUs (AMD EPYC, Intel Xeon).", "HSE06 single point, 4 runs (155 atoms): 434 to 780 s each on 16 vCPUs (AMD EPYC)."]}